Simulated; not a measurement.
{"formula": "Ni5P", "space_group": "C2/m", "property": "orbital make-up of the electronic states", "method": {"name": "r²SCAN, with Löwdin's projections of the states", "program": "our DFT code", "known_error": "In our tests on 61 crystals, our DFT code and VASP agreed within 0.05 eV on a centre and 1 point on a share nine times in ten, but another choice of orbitals often changes a share by 10 to 60% of itself, and typically moves a centre by 0.1 eV, or by 0.3 for an early metal's d and 0.7 for a metal's p."}, "notes": ["Our DFT code projects the states on free atoms' orbitals, made orthogonal by Löwdin's method, and our own script averages over energy, so counts and shares are approximate.", "A shell's centre is the mean energy of the middle 80% of its filled states, over all its element's atoms, and its marks are the means around their 10% and 90% points. Its count includes its share of the bonds, so a formally empty shell has one too.", "Energies are from the Fermi level, and states are counted down to −12 eV, or −17 for P 3p. A shell may have gaps between its marks, so its centre is a mean and needn't be a level. Weight in a distant band can pull a mark far out, and the centre too.", "Densities of states are of both spins, and are converged to about 5%, except beside narrow peaks and in dips. Those at the Fermi level are averaged over about 0.1 eV, so beside a steep edge they take in its tail.", "The rest of the states lies in shells that aren't named, such as most elements' outer s, or in no orbital, as between the atoms. Most metals' empty p shells aren't projected on, so their neighbours' counts and shares take in part of that weight."], "caution": "The crystal's structure or ground state is in some doubt; see the notes after the results.", "values": {"filled_shells": {"Ni 3d": {"electrons_per_atom": 8.9, "centre_eV": -2.03, "lower_mark_eV": -4.0, "upper_mark_eV": -0.5}, "P 3p": {"electrons_per_atom": 3.7, "centre_eV": -6.11, "lower_mark_eV": -7.8, "upper_mark_eV": -2.7}}, "states_at_the_fermi_level_per_eV_per_atom": 0.91, "mean_states_per_eV_per_atom_in_ranges_from_the_fermi_level": {"−1.5 to 0 eV": 1.93, "−0.3 to 0 eV": 1.48, "0 to 0.3 eV": 0.67, "0 to 1.5 eV": 0.45}, "shares_at_the_fermi_level_percent": {"Ni 3d": 89, "P 3p": 5, "the rest": 6}, "states_at_the_fermi_level_per_eV_per_atom_of_its_element": {"Ni 3d": 0.97, "P 3p": 0.25}}, "structure": {"cell": {"a": 4.907, "b": 6.896, "c": 7.522, "beta": 98.43}, "sites": [["Ni", "4g", 0, 0.1836, 0], ["Ni", "4i", 0.2564, 0, 0.5076], ["Ni", "4i", 0.3528, 0, 0.8512], ["Ni", "8j", 0.0349, 0.2395, 0.6738], ["P", "4i", 0.2246, 0, 0.2119]], "relaxed_in": "r²SCAN", "starting_structure": "a calculated one, made by putting other elements into a structure from the Materials Project or the Crystallography Open Database and relaxing it with the learned potential PET-OMat"}, "ground_state": {"method": "r²SCAN", "program": "our DFT code", "energy_above_hull_meV_per_atom": 61, "magnetic_order": "ferromagnetic"}, "notes_on_the_results": {"notes": ["Within 1.5 eV of the Fermi level the density of states, per eV and atom and averaged over about 0.1 eV, is highest (2.30) at −1.20 eV. Within 1.5 eV of the Fermi level it is lowest (0.25) at +1.35 eV.", "The remaining notes are on the crystal's structure and ground state.", "DFT often gives a metal weak moments that the real one lacks, so this one's may not be real."]}, "run_times": {"this_property": ["Our DFT code, r²SCAN single point with density of states, 3 runs (12 atoms, 2,601-point k-mesh for the density of states, spin-polarised): from 5.2 min to 8.0 min (both of those: 405 k-points) on 16 vCPUs (AMD EPYC), summing to 19 min."]}}